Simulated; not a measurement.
{"formula": "LaRhAsO", "space_group": "P4/nmm", "property": "magnetic moments under pressure", "method": {"name": "r²SCAN, from cells of slightly less and more volume with the shape and atoms relaxed, at 0 K", "program": "dft", "known_error": "In our tests of r²SCAN on three strongly magnetic metals, the net moment's fall with pressure was within 12% of the measured one in two of them, but three times too small in YFe₂, and in 29 crystals whose d ln m/d ln V was 1 or more, another meta-GGA found no magnetic order in half, and typically differed by a factor of two in the rest."}, "caution": "The crystal's structure or ground state is in some doubt; see the notes after the results.", "structure": {"origin_choice": 2, "cell": {"a": 4.124, "c": 8.594}, "sites": [["La", "2c", 0.25, 0.25, 0.3604], ["Rh", "2a", 0.75, 0.25, 0], ["As", "2c", 0.25, 0.25, 0.8476], ["O", "2b", 0.75, 0.25, 0.5]], "relaxed_in": "r²SCAN", "starting_structure": "a calculated one from the Alexandria database"}, "values": {"log_moment_slope_with_log_volume": 6.93, "hydrostatic_bulk_modulus_GPa": 93.8}, "ground_state": {"method": "r²SCAN", "program": "dft", "energy_above_hull_meV_per_atom": 0, "magnetic_order": "ferromagnetic", "kind_of_order_is_decided_in_this_method": false}, "notes_on_the_results": {"notes": ["With 2% less and more volume (steps of 0.02 in ln V), and the shape and atoms relaxed, in the same magnetic order, the pressure changes by +1.96 and −1.80 GPa, which is a bulk modulus of 93.8 GPa. Each 1% of volume changes a by 0.26% and c by 0.48%.", "The integral of the spin density's size, which is 0.08 μB per atom, changes by −14.81% when squeezed and by +12.91% when stretched, so d ln m/d ln V is 6.93. The net moment changes by −0.046 and +0.042 μB per formula unit.", "The remaining notes are on the crystal's structure and ground state.", "The magnetic order is undecided, since the lowest states are too close to rank with confidence. DFT often gives a metal weak moments that the real one lacks, so this one's may not be real."]}, "run_times": {"this_property": ["r²SCAN relaxation in a fixed cell, 7 runs (8 atoms, 576 k-points, spin-polarised): from 13 s (1 step) to 20 s (3 steps) on 16 vCPUs (AMD EPYC), summing to 2.1 min."]}}